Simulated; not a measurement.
{"formula": "ScFeC2", "space_group": "P4/nmm", "property": "relaxed structure and formation energy", "method": {"name": "r²SCAN", "program": "dft", "known_error": "On magnetic metals in our tests, it missed measured formation enthalpies by 0.08 eV per atom and volumes by 2% on average. Its competing phases and elements may have used any of our builds. Put on one zero, their energies agreed within 0.13 meV per atom in nine of ten, but about one magnetic run in fifty ended in another state."}, "notes": ["A learned potential took the relaxation's first steps, and DFT finished it. No distortion of lower symmetry was looked for, except any that an order of spins or orbitals brings, so the crystal may be unstable against one.", "The hull is built from a list of measured and predicted phases of these elements, in the same method. Most of those were relaxed by a learned potential and then loosely by DFT, which in a few left the potential's cell as it was.", "In our tests the cohesive energies of 22 transition metals missed by 0.4 eV per atom on average, and a compound carries its elements' errors in proportion.", "The states at the Fermi level are averaged over about 0.1 eV.", "A label such as C1 counts that element's sites, in the structure's order.", "The formation energy is relative to hcp Sc (ferromagnetic in r²SCAN, unlike the real metal; the moments lower that metal by about 40 meV per Sc atom), ferromagnetic bcc Fe and graphite.", "r²SCAN puts the magnetic metals Cr, Fe and Co too low in energy beside many of their compounds, so one that has been made can seem unstable, most of all where that element is among its competing phases. In our tests, the formation energies of CoSb, Co₂P, Zr₂Co, HfCo₂, FeGe, FeSi and Cr₃Si lay about 0.1 to 0.2 eV per atom above measured ones, but those of Pt's alloys with Cr or Fe (CrPt₃, FePt, FePt₃ and Fe₃Pt) lay about as far below.", "r²SCAN can give a metal moments that are too large, or that the real one lacks, and can choose the wrong order."], "caution": "Some of these results are doubtful; see the notes after them.", "structure": {"origin_choice": 2, "cell": {"a": 3.328, "c": 7.491}, "sites": [["Sc", "2c", 0.25, 0.25, 0.3484], ["Fe", "2a", 0.75, 0.25, 0], ["C", "2c", 0.25, 0.25, 0.6421], ["C", "2c", 0.25, 0.25, 0.8266]], "relaxed_in": "r²SCAN", "before_relaxation": {"source": "a calculated one from the Materials Project", "space_group": "P4/nmm", "origin_choice": 2, "cell": {"a": 3.354, "c": 7.315}, "sites": [["Sc", "2c", 0.25, 0.25, 0.3483], ["Fe", "2a", 0.75, 0.25, 0], ["C", "2c", 0.25, 0.25, 0.6501], ["C", "2c", 0.25, 0.25, 0.8435]]}}, "values": {"formation_energy_eV_per_atom": -0.294, "energy_above_hull_meV_per_atom": 39, "cohesive_energy_eV_per_atom": 6.27, "band_gap_eV": 0.0, "states_at_fermi_level_per_eV_per_atom": 0.27, "unenhanced_sommerfeld_coefficient_mJ_per_K2_per_mol_of_atoms": 0.64, "density_g_per_cm3": 5.0, "volume_Å3_per_atom": 10.37, "magnetic_order": "antiferromagnetic", "kind_of_order_is_decided_in_this_method": true, "net_moment_μB_per_formula_unit": 0.0, "dimensions_of_bonding": 3, "is_polar": false, "nearest_neighbours_Å": {"C–C": 1.38, "Fe–C": 2.11, "Sc–C": 2.2}, "neighbours": {"Sc": "9 C (1 at 2.20, 4 at 2.35 and 4 at 2.69 Å), 4 Fe at 3.10 Å and 8 Sc (4 at 3.27 and 4 at 3.33 Å)", "Fe": "4 C at 2.11 Å, 4 Fe at 2.35 Å and 4 Sc at 3.10 Å [FeC₄ tetrahedron, angles 104 to 112°]", "C1": "1 C at 1.38 Å and 5 Sc (1 at 2.20 and 4 at 2.35 Å)", "C2": "1 C at 1.38 Å, 4 Fe at 2.11 Å and 4 Sc at 2.69 Å"}, "lowest_mixture_of_other_formulas": [{"formula": "Sc3FeC4", "space_group": "Immm", "share_of_atoms": 0.667, "formation_energy_eV_per_atom": -0.499, "structure_is_from": "the Materials Project"}, {"formula": "C", "share_of_atoms": 0.167}, {"formula": "Fe", "share_of_atoms": 0.167}], "energy_above_that_mixture_meV_per_atom": 39}, "notes_on_the_results": {"notes": ["Through its 9 C, Sc shares faces with 4 Sc, edges with 8 Sc and 4 Fe, and corners with 8 Fe. Through its 4 C, Fe shares edges with 4 Sc and 4 Fe, and corners with 8 Sc and 4 Fe (Fe–C–Fe 104°).", "Learned potentials relaxed some other structures of this formula and put them higher, and DFT didn't calculate them, so one may still be lower. The nearest is in space group Amm2, and is estimated to lie about 15 meV per atom higher.", "The relaxed crystal is itself among the listed phases, one from the Materials Project, and the Materials Project or the COD lists a sample in its space group.", "Its electrons could fill whole bands, but these overlap the next by at least 0.77 eV."]}, "run_times": {"relaxation_and_ground_state": ["r²SCAN single point, 11 runs: from 5 s (8 atoms, 576 k-points, light settings) to 16 s (16 atoms, 288 k-points, spin-polarised, light settings) on 4 vCPUs (AMD EPYC), summing to 96 s.", "r²SCAN single point, 8 runs (spin-polarised): from 9 s (16 atoms, 288 k-points, light settings) to 22 s (32 atoms, 144 k-points, light settings) on 16 vCPUs (AMD EPYC), summing to 1.8 min.", "r²SCAN relaxation, 2 runs (spin-polarised): 6 s (8 atoms, 486 k-points, 8 steps) and 11 s (16 atoms, 256 k-points, 5 steps) on 16 vCPUs (AMD EPYC).", "r²SCAN relaxation (8 atoms, 432 k-points, 7 steps): 10 s on 4 vCPUs (AMD EPYC).", "r²SCAN single point (16 atoms, 288 k-points, spin-polarised, light settings): 10 s on 16 vCPUs (AMD EPYC).", "r²SCAN single point (16 atoms, 288 k-points, spin-polarised, light settings): 19 s on 4 vCPUs (AMD EPYC).", "r²SCAN relaxation (8 atoms, 432 k-points, spin-polarised, 7 steps): 74 s on 16 vCPUs (AMD EPYC).", "r²SCAN single point with band energies (16 atoms, 512 k-points, bands at 141 k-points, spin-polarised): 17 s on 16 vCPUs (AMD EPYC).", "Together these used 68 vCPU-minutes."]}}